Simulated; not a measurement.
{"formula": "GaTi4N3", "space_group": "P6_3/mmc", "property": "electric field gradients and quadrupole couplings", "method": {"name": "r²SCAN", "program": "dft", "known_error": "In our tests on 74 crystals, 83 quadrupole couplings of various elements lay typically 10% from the measured ones, and within 25% four times in five, though small ones can be far off."}, "notes": ["The gradients are for atoms at rest. Vzz is the tensor's principal value of largest size. A coupling is the size of eQVzz/h, for the isotope's tabulated quadrupole moment Q (Stone, IAEA, INDC(NDS)-0833, 2021). A site's number counts its element's sites in the structure's order."], "caution": "The crystal's structure or ground state is in some doubt; see the notes after the results.", "values": {"sites": {"Ga": {"Vzz_1e21_V_per_m2": -14.6, "asymmetry": 0.0, "Vzz_axis": "along c", "isotope": "69Ga", "quadrupole_coupling_size_MHz": 60.3, "highest_NQR_line_MHz": 30.1}, "Ti1": {"Vzz_1e21_V_per_m2": 1.05, "asymmetry": 0.0, "isotope": "49Ti", "quadrupole_coupling_size_MHz": 6.29, "highest_NQR_line_MHz": 1.35}, "Ti2": {"Vzz_1e21_V_per_m2": -0.43, "asymmetry": 0.0, "isotope": "49Ti", "quadrupole_coupling_size_MHz": 2.58, "highest_NQR_line_MHz": 0.553}, "N1": {"Vzz_1e21_V_per_m2": -0.31, "asymmetry": 0.0, "isotope": "14N", "quadrupole_coupling_size_MHz": 0.155, "highest_NQR_line_MHz": 0.116}, "N2": {"Vzz_1e21_V_per_m2": 0.18, "asymmetry": 0.0, "isotope": "14N", "quadrupole_coupling_size_MHz": 0.091, "highest_NQR_line_MHz": 0.068}}}, "structure": {"cell": {"a": 2.988, "c": 23.089}, "sites": [["Ga", "2c", "1/3", "2/3", 0.25], ["Ti", "4e", 0, 0, 0.156], ["Ti", "4f", "1/3", "2/3", 0.0545], ["N", "2a", 0, 0, 0], ["N", "4f", "1/3", "2/3", 0.6066]], "relaxed_in": "r²SCAN", "starting_structure": "a calculated one, made by putting other elements into a structure from the Materials Project or the Crystallography Open Database and relaxing it with the learned potential PET-OMat"}, "ground_state": {"method": "r²SCAN", "program": "dft", "energy_above_hull_meV_per_atom": 0, "magnetic_order": "none"}, "notes_on_the_results": {"notes": ["By Löwdin's projections, Ga's p orbital along the axis of Vzz holds 1.08 electrons, and the two across it 0.66 each on average. These counts move charge from anions to cations, so they compare only between sites with like neighbours, and to about 0.03 electron. In our tests such counts followed large changes of a gradient, but not always those of about 10%.", "At Ti1, Ti2, N1 and N2, a coarser mesh of k-points may change the gradient by up to a quarter, or by 0.04 × 10²¹ V/m² where it is small.", "The remaining notes are on the crystal's structure and ground state.", "The ground state's bands, in r²SCAN, touch or overlap only slightly, and that functional can close a real gap."]}, "run_times": {"this_property": ["r²SCAN single point with electric field gradients, 2 runs (16 atoms): 7 s (1,323 k-points) and 7 s (867 k-points) on 16 vCPUs (AMD EPYC).", "r²SCAN single point (16 atoms, 867 k-points): 18 s on 16 vCPUs (Intel Xeon).", "Together these used 8.5 vCPU-minutes."]}}